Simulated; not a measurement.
{"property": "hyperfine couplings of a paramagnetic defect, as ESR and ENDOR would see them", "host": "wurtzite AlN", "formula": "AlN", "defect": "C on a site of N next to O on a site of N", "symbol": "C_N–O_N", "charge": -1, "spin_S": "1/2", "method": "Every coupling is calculated by DFT, and not measured, in the plane-wave PAW program VASP 6.6.1 (a patched build), with the tensors as in Szász, Hornos, Marsman and Gali (Phys. Rev. B 88, 075202). Each is under its method's name: the screened hybrid HSE06; DD-PBE0, an unscreened hybrid with a share of 1/ε∞ = 0.236 of exact exchange (with ε∞ from r²SCAN in our DFT code); the meta-GGA r²SCAN; or the GGA PBEsol. With less exact exchange a trapped carrier tends to spread further. The cell has 160 sites, on r²SCAN's lattice from our DFT code, with the Γ point alone, a cutoff of 400 eV and the PAW files Al_GW, C, N and O. The starting structure and the spin came from an earlier search over sites, shapes and spins, in r²SCAN and HSE06 in our DFT code. HSE06 relaxed it at that spin, aiming at forces under 0.05 eV/Å. Each method was then made self-consistent at that one structure and spin, from HSE06's orbitals. To show the one k-point's error, which is probably smaller in the hybrids, PBEsol was also run on a 2×2×2 Monkhorst–Pack mesh. The contact term includes VASP's perturbative term for the core's polarisation at C, N and O, which VASP finds with a GGA's potential in every method. It leaves out the frozen core's polarisation at Al. The calculation is scalar-relativistic, with no spin–orbit coupling, and so has no g shift and no orbital term. It has no vibrations either. Nuclear spins, moments and abundances are from EasySpin's table, after Stone (IAEA INDC(NDS)-0658 and 0650).", "lab_check": "For nuclei other than transition-metal guests' own, the method passed its check against 73 measured couplings of 45 centres: HSE06's median error in a coupling's size was 7%, with 65 within 30%. DD-PBE0's was 7%, r²SCAN's 10% and PBEsol's 19%. HSE06's median error in 16 measured quadrupole couplings' sizes was 8%, and 58 of 71 centres had the point group of their source's model. Signs weren't checked, and many of the measured values were read from abstracts or from others' tables. Another 8 measured centres have no finished calculation.", "known_error": "In tests in HSE06 on a few centres, the largest coupling of the atom with the most spin changed by up to 7% in a cell twice as large (5 centres, in SiC, AlN, Si₃N₄ and HfO₂), by up to 3% with a higher cutoff and finer grids (9 centres), and by under 1% when relaxed further (10). In the first two of those tests, weaker couplings changed by up to 11% and 6%. All of those were at the Γ point. For five more centres in smaller cells of InGaZnO₄, In₂O₃ and ZnO, three of them at a mean-value point, the higher cutoff and finer grids changed none by over 4%. In narrower gaps the spin reaches further, and the errors are larger: for Se⁺ in Si, in PBEsol, 512 sites on a mesh changed the nearest Si's coupling by about 20%, and a weaker one by over a factor of two. Each PAW file was tested on a few small radicals or free ions, against all-electron X2C in PySCF in the same functional, with the coupling's operator by our own code. Each isotope below has VASP's error in a for the worst test with s-like spin, and for the worst with pure p or d spin, whose a comes from polarisation alone, where there was such a test. Those errors are percentages of the all-electron HSE06 value, and a positive one lies on the side away from zero. With p or d spin, much of r²SCAN's and PBEsol's difference from HSE06 in a is this error in the core's treatment, so b and the atoms' spins compare the functionals more fairly. The field gradients weren't tested in that way. Quadrupole couplings of B, Zn, Ga, Ge and In may be somewhat off. Searching 61 defects again, with three times the random moves, found a lower state at 7 of their 183 stable charges (4%).", "definitions": "Couplings are for H = S·A·I, with the state's whole spin S, and include the sign of the isotope's magnetic moment. The isotropic part a is the contact term. The axial part b is half of the dipolar principal value of largest size, so an axial tensor has a + 2b along its axis and a − b across it. At g = 2, 28.0 MHz splits a line by 1 mT. Vzz is the electric field gradient's principal value of largest size, and η is |Vxx − Vyy|/|Vzz|. In the methods other than HSE06, b and Vzz are from the principal values whose axes lie nearest to HSE06's. An atom's spin is the net spin, in electrons, of all the space that is nearer to it than to any other atom, so a vacancy's is shared among its neighbours. The parts by angular momentum are those within its PAW sphere, which misses much of a diffuse orbital and can take in some of a neighbour's. Places are in Å from the defect's middle. They and the axes are in the Cartesian frame of the primitive cell below. A small v is a vacancy.", "notes": ["In the search this charge was never the lowest, at any Fermi level in the gap, so it would be seen only out of equilibrium, as after light or irradiation.", "The quadrupole coupling of Al may be somewhat too small, through its PAW file."], "structure_in_HSE06": {"in_words": "One C lies on a 4-fold site of N, with 4 Al at 1.89 to 1.90 Å. One O lies on a 4-fold site of N, with 4 Al at 1.84 to 2.03 Å. Those two atoms are 3.11 Å apart.", "atoms_as_element_x_y_z_spin": ["C 0.69 -0.40 1.34 0.00", "O -0.69 0.40 -1.34 0.10", "Al -0.80 0.46 -3.17 0.01", "Al 0.80 -0.46 -0.55 0.01", "Al -0.86 0.50 1.96 0.02", "Al 2.26 0.49 1.94 0.00", "Al 0.71 -2.20 1.94 0.00", "Al -2.38 -0.28 -0.47 0.21", "Al -0.94 2.21 -0.47 0.21"]}, "spin_on_all_atoms_by_element": {"HSE06": {"Al": 0.6, "C": 0.0, "N": 0.29, "O": 0.1}, "DD-PBE0": {"Al": 0.6, "C": 0.0, "N": 0.29, "O": 0.1}, "r²SCAN": {"Al": 0.59, "C": 0.0, "N": 0.3, "O": 0.1}, "PBEsol": {"Al": 0.58, "C": 0.01, "N": 0.32, "O": 0.1}, "PBEsol on the mesh": {"Al": 0.59, "C": 0.01, "N": 0.3, "O": 0.1}}, "isotopes": {"¹⁷O": {"I": "5/2", "γ/2π_MHz/T": -5.774, "Q_barn": -0.0256, "natural_abundance_percent": 0.038, "tests_on_radicals": {"with s-like spin": {"all_electron_a_in_HSE06_MHz": -275, "VASP's_error_percent": {"HSE06": 3, "r²SCAN": 15, "PBEsol": 6}}, "with pure p spin": {"all_electron_a_in_HSE06_MHz": -58.8, "VASP's_error_percent": {"HSE06": 5, "r²SCAN": 69, "PBEsol": 19}}, "VASP's_error_in_b_in_HSE06_percent": 2}}, "¹³C": {"I": "1/2", "γ/2π_MHz/T": 10.708, "natural_abundance_percent": 1.07, "tests_on_radicals": {"with s-like spin": {"all_electron_a_in_HSE06_MHz": 288, "VASP's_error_percent": {"HSE06": 1, "r²SCAN": 9, "PBEsol": 5}}, "with pure p spin": {"all_electron_a_in_HSE06_MHz": 83.2, "VASP's_error_percent": {"HSE06": 5, "r²SCAN": 40, "PBEsol": 19}}, "VASP's_error_in_b_in_HSE06_percent": 3}}, "²⁷Al": {"I": "5/2", "γ/2π_MHz/T": 11.103, "Q_barn": 0.1466, "natural_abundance_percent": 100.0, "tests_on_radicals": {"with s-like spin": {"all_electron_a_in_HSE06_MHz": 640, "VASP's_error_percent": {"HSE06": -1, "r²SCAN": -5, "PBEsol": 0}}, "with pure p spin": {"all_electron_a_in_HSE06_MHz": -118, "VASP's_error_percent": {"HSE06": 4, "r²SCAN": 11, "PBEsol": -4}}, "VASP's_error_in_b_in_HSE06_percent": 0}}, "¹⁴N": {"I": "1", "γ/2π_MHz/T": 3.078, "Q_barn": 0.02044, "natural_abundance_percent": 99.632, "tests_on_radicals": {"with s-like spin": {"all_electron_a_in_HSE06_MHz": 127, "VASP's_error_percent": {"HSE06": 2, "r²SCAN": 13, "PBEsol": 5}}, "with pure p spin": {"all_electron_a_in_HSE06_MHz": 26.2, "VASP's_error_percent": {"HSE06": 6, "r²SCAN": 67, "PBEsol": 22}}, "VASP's_error_in_b_in_HSE06_percent": 3}}}, "about_the_shells": "No symmetry was imposed on the runs. The approximate point group has those of the crystal's operations that keep the nearby atoms within 0.07 Å (0.2 Å in a flexible network, if its bonds match), and the main spins and their couplings within 15%, in HSE06 or on a mesh if one was run. Spins and tensors are averaged over it, since the supercell and its k-point often have less symmetry than the defect. Where they split like nuclei by more than that, the group found is too low. A shell is the nuclei of one element that lie about as far from the defect's middle and whose principal values match within about 5% of the largest, by symmetry or by chance. Its values are their mean, and its place, neighbours and axis are those of one of them. Only the defect's own atoms, those with the most spin and the most strongly coupled are given, and none that lies nearly as close to the defect's image in the next cell. The values are for one frozen structure, whose spin can be gathered on fewer atoms than ESR finds. A real centre that hops or tunnels between like distortions shows their average, and one on another of the host's sites may differ.", "approximate_point_group": "Cs", "shells": [{"nucleus": "¹⁷O", "count": 1, "role": "the defect's own", "place_Å": "-0.69 0.40 -1.34", "from_the_nearest_atom_with_the_most_spin_Å": 2.02, "neighbours": "4 Al at 1.84 to 2.03 Å", "spin_on_each_atom": {"HSE06": 0.104, "DD-PBE0": 0.104, "r²SCAN": 0.102, "PBEsol": 0.095, "PBEsol on the mesh": 0.103}, "spin_in_its_sphere_in_HSE06": {"s": 0.023, "p": 0.047}, "isotropic_a_MHz": {"HSE06": -221, "DD-PBE0": -221, "r²SCAN": -214, "PBEsol": -215, "PBEsol on the mesh": -217}, "core's_part_of_a_in_HSE06_MHz": 4.28, "axial_b_MHz": {"HSE06": -10.2, "DD-PBE0": -10.2, "r²SCAN": -10.1, "PBEsol": -8.27, "PBEsol on the mesh": -9.56}, "principal_values_in_HSE06_MHz": [-241, -211, -211], "axis_of_b_in_HSE06": "0.67 -0.39 -0.63", "quadrupole_coupling_eQVzz/h_MHz": {"HSE06": -0.39, "DD-PBE0": -0.39, "r²SCAN": -0.32, "PBEsol": -0.21, "PBEsol on the mesh": -0.32}, "η_in_HSE06": 0.42}, {"nucleus": "¹³C", "count": 1, "role": "the defect's own", "caution": "Some of these results are doubtful; see the notes after them.", "place_Å": "0.69 -0.40 1.34", "from_the_nearest_atom_with_the_most_spin_Å": 3.57, "neighbours": "4 Al at 1.89 to 1.90 Å", "spin_on_each_atom": {"HSE06": 0.004, "DD-PBE0": 0.004, "r²SCAN": 0.003, "PBEsol": 0.005, "PBEsol on the mesh": 0.005}, "spin_in_its_sphere_in_HSE06": {"s": 0.001, "p": 0.001}, "isotropic_a_MHz": {"HSE06": 5.61, "DD-PBE0": 5.7, "r²SCAN": 5.48, "PBEsol": 10.1, "PBEsol on the mesh": 4.49}, "core's_part_of_a_in_HSE06_MHz": -0.09, "axial_b_MHz": {"HSE06": 0.55, "DD-PBE0": 0.55, "r²SCAN": 0.55, "PBEsol": 0.52, "PBEsol on the mesh": 0.69}, "principal_values_in_HSE06_MHz": [6.72, 5.11, 5.01], "axis_of_b_in_HSE06": "0.76 -0.44 0.47", "notes_on_the_results": {"caution": ["Between the one k-point and the mesh, PBEsol differs by over a third in this shell's largest hyperfine coupling, so every method is rough there."]}}, {"nucleus": "²⁷Al", "count": 2, "role": "the one with the most spin in HSE06", "place_Å": "-2.38 -0.28 -0.47", "neighbours": "3 N at 1.90 to 1.95 Å and 1 O at 2.02 Å", "spin_on_each_atom": {"HSE06": 0.212, "DD-PBE0": 0.212, "r²SCAN": 0.208, "PBEsol": 0.176, "PBEsol on the mesh": 0.198}, "spin_in_its_sphere_in_HSE06": {"s": 0.023, "p": 0.039, "d": 0.014}, "isotropic_a_MHz": {"HSE06": 212, "DD-PBE0": 213, "r²SCAN": 206, "PBEsol": 204, "PBEsol on the mesh": 213}, "axial_b_MHz": {"HSE06": 18.1, "DD-PBE0": 18.1, "r²SCAN": 17.7, "PBEsol": 14.5, "PBEsol on the mesh": 16.9}, "principal_values_in_HSE06_MHz": [248, 194, 193], "axis_of_b_in_HSE06": "0.41 0.91 0.11", "quadrupole_coupling_eQVzz/h_MHz": {"HSE06": 8.48, "DD-PBE0": 8.47, "r²SCAN": 8.39, "PBEsol": 8.03, "PBEsol on the mesh": 7.93}, "η_in_HSE06": 0.07}, {"nucleus": "¹⁴N", "count": 2, "place_Å": "-3.98 0.47 -1.17", "from_the_nearest_atom_with_the_most_spin_Å": 1.9, "neighbours": "4 Al at 1.87 to 1.90 Å", "spin_on_each_atom": {"HSE06": 0.052, "DD-PBE0": 0.052, "r²SCAN": 0.052, "PBEsol": 0.046, "PBEsol on the mesh": 0.051}, "spin_in_its_sphere_in_HSE06": {"s": 0.01, "p": 0.023}, "isotropic_a_MHz": {"HSE06": 30.0, "r²SCAN": 31.8, "PBEsol": 29.7, "PBEsol on the mesh": 26.1}, "core's_part_of_a_in_HSE06_MHz": -1.24, "axial_b_MHz": {"HSE06": 1.92, "DD-PBE0": 1.92, "r²SCAN": 1.98, "PBEsol": 1.56, "PBEsol on the mesh": 1.9}, "principal_values_in_HSE06_MHz": [33.9, 28.2, 28.0], "axis_of_b_in_HSE06": "0.88 0.32 0.35", "quadrupole_coupling_eQVzz/h_MHz": {"HSE06": -0.16, "DD-PBE0": -0.16, "r²SCAN": -0.17, "PBEsol": -0.22, "PBEsol on the mesh": -0.16}, "η_in_HSE06": 0.95}, {"nucleus": "¹⁴N", "count": 2, "place_Å": "-2.44 -0.43 1.42", "from_the_nearest_atom_with_the_most_spin_Å": 1.9, "neighbours": "4 Al at 1.86 to 1.91 Å", "spin_on_each_atom": {"HSE06": 0.053, "DD-PBE0": 0.053, "r²SCAN": 0.053, "PBEsol": 0.046, "PBEsol on the mesh": 0.052}, "spin_in_its_sphere_in_HSE06": {"s": 0.009, "p": 0.021}, "isotropic_a_MHz": {"HSE06": 28.1, "DD-PBE0": 28.1, "r²SCAN": 29.6, "PBEsol": 27.6, "PBEsol on the mesh": 25.7}, "core's_part_of_a_in_HSE06_MHz": -1.16, "axial_b_MHz": {"HSE06": 1.8, "DD-PBE0": 1.8, "r²SCAN": 1.85, "PBEsol": 1.46, "PBEsol on the mesh": 1.73}, "principal_values_in_HSE06_MHz": [31.7, 26.4, 26.2], "axis_of_b_in_HSE06": "-0.26 -0.60 0.76", "quadrupole_coupling_eQVzz/h_MHz": {"HSE06": 0.27, "DD-PBE0": 0.27, "r²SCAN": 0.28, "PBEsol": 0.36, "PBEsol on the mesh": 0.26}, "η_in_HSE06": 0.85}, {"nucleus": "²⁷Al", "count": 2, "place_Å": "-2.39 4.98 -0.55", "from_the_nearest_atom_with_the_most_spin_Å": 3.13, "neighbours": "4 N at 1.87 to 1.90 Å", "spin_on_each_atom": {"HSE06": 0.01, "DD-PBE0": 0.01, "r²SCAN": 0.01, "PBEsol": 0.011, "PBEsol on the mesh": 0.011}, "spin_in_its_sphere_in_HSE06": {"s": 0.003, "p": 0.003, "d": 0.001}, "isotropic_a_MHz": {"PBEsol": 35.3, "PBEsol on the mesh": 26.7}, "axial_b_MHz": {"HSE06": 1.23, "DD-PBE0": 1.24, "r²SCAN": 1.25, "PBEsol": 1.01, "PBEsol on the mesh": 1.23}, "principal_values_in_HSE06_MHz": [31.3, 27.8, 27.4], "axis_of_b_in_HSE06": "0.16 0.67 0.72", "quadrupole_coupling_eQVzz/h_MHz": {"HSE06": 1.93, "DD-PBE0": 1.93, "r²SCAN": 1.87, "PBEsol": 1.77, "PBEsol on the mesh": 1.79}, "η_in_HSE06": 0.28}, {"nucleus": "²⁷Al", "count": 2, "place_Å": "0.73 3.17 1.96", "from_the_nearest_atom_with_the_most_spin_Å": 3.11, "neighbours": "4 N at 1.86 to 1.91 Å", "spin_on_each_atom": {"HSE06": 0.011, "DD-PBE0": 0.011, "r²SCAN": 0.011, "PBEsol": 0.011, "PBEsol on the mesh": 0.012}, "spin_in_its_sphere_in_HSE06": {"s": 0.003, "p": 0.003, "d": 0.001}, "isotropic_a_MHz": {"HSE06": 27.7, "DD-PBE0": 27.9, "PBEsol": 31.2, "PBEsol on the mesh": 28.1}, "axial_b_MHz": {"HSE06": 1.58, "DD-PBE0": 1.58, "r²SCAN": 1.62, "PBEsol": 1.28, "PBEsol on the mesh": 1.66}, "principal_values_in_HSE06_MHz": [30.9, 26.2, 26.0], "axis_of_b_in_HSE06": "0.96 0.27 0.00", "quadrupole_coupling_eQVzz/h_MHz": {"HSE06": -3.37, "DD-PBE0": -3.37, "r²SCAN": -3.22, "PBEsol": -2.96, "PBEsol on the mesh": -3.2}, "η_in_HSE06": 0.59}, {"nucleus": "²⁷Al", "count": 1, "place_Å": "-3.89 2.25 -0.54", "from_the_nearest_atom_with_the_most_spin_Å": 2.94, "neighbours": "4 N at 1.89 to 1.93 Å", "spin_on_each_atom": {"HSE06": 0.056, "DD-PBE0": 0.056, "r²SCAN": 0.054, "PBEsol": 0.046, "PBEsol on the mesh": 0.055}, "spin_in_its_sphere_in_HSE06": {"s": -0.001, "p": 0.004, "d": 0.006}, "isotropic_a_MHz": {"HSE06": -9.86, "DD-PBE0": -9.58, "r²SCAN": -10.5, "PBEsol": -4.23, "PBEsol on the mesh": -3.9}, "axial_b_MHz": {"HSE06": 3.16, "DD-PBE0": 3.17, "r²SCAN": 3.07, "PBEsol": 2.66, "PBEsol on the mesh": 3.31}, "principal_values_in_HSE06_MHz": [-13.1, -12.9, -3.54], "axis_of_b_in_HSE06": "0.81 -0.47 0.36", "quadrupole_coupling_eQVzz/h_MHz": {"HSE06": -2.74, "DD-PBE0": -2.74, "r²SCAN": -2.62, "PBEsol": -2.56, "PBEsol on the mesh": -2.58}, "η_in_HSE06": 0.62}], "agreement_between_methods": {"about": "Each is against HSE06. The overlap is 1 − Σ|s − s′|/Σ(|s| + |s′|) over all atoms, and is 1 where their spins are the same. The counts and the mean are over the shells above that have a principal value of 5 MHz or more in HSE06, and the mean is of the changes' sizes, in the principal value whose axis lies nearest to that of HSE06's largest. DD-PBE0 has nearly HSE06's share of exact exchange in this host, so their agreement is little test.", "DD-PBE0": {"overlap_of_the_atoms'_spins": 1.0, "shells_with_the_same_sign_of_a": "8 of 8", "same_strongest_shell": true, "mean_change_in_the_largest_principal_value_percent": 1}, "r²SCAN": {"overlap_of_the_atoms'_spins": 0.98, "shells_with_the_same_sign_of_a": "8 of 8", "same_strongest_shell": true, "mean_change_in_the_largest_principal_value_percent": 4}, "PBEsol": {"overlap_of_the_atoms'_spins": 0.88, "shells_with_the_same_sign_of_a": "8 of 8", "same_strongest_shell": true, "mean_change_in_the_largest_principal_value_percent": 20}}, "host_crystal": {"space_group": "P6_3mc", "primitive_cell_Å": ["3.1071 0.0000 0.0000", "-1.5536 2.6908 0.0000", "0.0000 0.0000 4.9789"], "supercell_matrix": [[-4, 0, 0], [1, -2, 2], [2, 5, 0]], "nearest_image_Å": 12.4}, "run_times": ["a rough start in PBEsol or PBEsol+U, an HSE06 relaxation, and the couplings in HSE06 and then in the three other methods, and in PBEsol on a mesh, in VASP (160 atoms): 3,436 s on 16 vCPUs (AMD EPYC)."]}